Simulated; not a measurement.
{"formula": "Mg4PdPt5", "space_group": "Pmmm", "property": "plasma frequency and Fermi velocity", "method": {"name": "r²SCAN", "program": "The DFT code and BoltzTraP2 26.3.1", "known_error": "In our tests on 28 metals, its plasma frequencies missed the measured ones by 13% in the median and were mostly too high, most of all in the magnets Fe and FeSn, at 1.7 and 2.6 times the measured."}, "notes": ["BoltzTraP2 interpolated the bands from 1615 irreducible k-points. The sums over the Fermi surface are at 300 K, without spin–orbit coupling. The plasma frequency is Drude's, unscreened. All electrons are taken to have one mean free path λ, which isn't calculated. Correlations that make electrons heavier are left out."], "values": {"plasma_frequency_eV": 5.53, "rms_fermi_velocity_1e5_m_per_s": 6.91, "resistivity_times_mean_free_path_1e-16_ohm_m2": 11.9, "lowest_plasma_frequency_eV": 4.19, "highest_plasma_frequency_eV": 6.76, "resistivity_times_mean_free_path_along_best_axis_1e-16_ohm_m2": 7.74, "resistivity_times_mean_free_path_along_worst_axis_1e-16_ohm_m2": 20.3}, "structure": {"cell": {"a": 2.897, "b": 3.685, "c": 14.471}, "sites": [["Mg", "2q", 0, 0, 0.1935], ["Mg", "2q", 0, 0, 0.3985], ["Pd", "1a", 0, 0, 0], ["Pt", "1h", 0.5, 0.5, 0.5], ["Pt", "2t", 0.5, 0.5, 0.1018], ["Pt", "2t", 0.5, 0.5, 0.3002]], "relaxed_in": "r²SCAN", "starting_structure": "a calculated one from the Alexandria database"}, "ground_state": {"method": "r²SCAN", "program": "dft", "energy_above_hull_meV_per_atom": 46, "magnetic_order": "none"}, "notes_on_the_results": {"notes": ["The plasma frequency is 6.76 eV along a, 5.35 along b and 4.19 along c, with a root mean square of 5.53. On their own k-mesh, these sums have 0.38 states per eV and atom at the Fermi level.", "The resistivity times λ is 7.74 × 10⁻¹⁶ Ω m² along a, 13.6 along b and 20.3 along c, with a harmonic mean of 11.9."]}, "run_times": {"this_property": ["r²SCAN single point with band energies, 8 runs (10 atoms, 280 k-points): from 10 s (bands at 108 k-points) to 26 s (bands at 624 k-points) on 16 vCPUs (AMD EPYC), summing to 2.4 min.", "BoltzTraP2, band interpolation and Boltzmann transport, 4 runs (10 atoms, 13 bands): from 15 s (108 irreducible k-points) to 31 s (1,615 irreducible k-points) on 4 vCPUs (AMD EPYC), summing to 78 s.", "Together these used 44 vCPU-minutes."]}}